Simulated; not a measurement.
{"title": "Diffusion of Si through NiAl, by Ni vacancies", "series": ["Guests in NiAl, on the Ni site", "Si in intermetallic compounds, on a host atom's site"], "method": "Plane-wave PAW DFT in our DFT code, in a neutral periodic cell of the ideal crystal, of fixed size, at 0 K, with no zero-point energy or spin–orbit coupling. The learned potential PET-OMat-S 1.0 proposed starting structures, and gives none of the values. r²SCAN relaxed them with quicker settings: a 2×2×2 k-mesh, a smearing of 0.2 eV, coarser grids, larger cores for a host's late metals, and plane waves that fade out around 390 eV. r²SCAN's energies are single points at those structures, on a 6×6×6 mesh (interpolated from a coarser one) with that cutoff at 510 eV and a search for lower electronic and magnetic states, and are extrapolated from a smearing of 0.1 eV to none. PBEsol, RPBE and optB86b-vdW gave single points on the coarse mesh, with spin only where r²SCAN has moments and with those structures stretched to each one's own lattice, and take r²SCAN's correction for the mesh.", "search": "The potential found 6 forms and tried 38 paths between them. r²SCAN then made 7 relaxations, screened the saddles that could matter by single points, and made 3 climbing-image elastic bands, from bent starts. No saddle's vibrations were calculated. The search allows one vacancy, within 5.2 Å of the guest, and at most one host atom on a wrong site, so it leaves out clusters of vacancies. This is diffusion through the perfect lattice, while in a real film grain boundaries are often much faster.", "definitions": "The migration barrier is the highest saddle of the lowest path found on which the guest can travel without end, over the defect's lowest form. The pair has to travel as a whole, so the vacancy must also get round the guest, or leave it and come back. A binding energy is positive where the two attract. The activation energies are the highest saddle over the lone guest on its site, with and without the cost of making the vacancy, and hold at low temperature while few guests are paired. But where a vacancy costs less than the binding energy, most guests on these sites are paired in equilibrium, so the one with equilibrium vacancies counts from the pair, and equals the migration barrier. Clusters aren't allowed for. A guest that prefers another sort of site has to pay that difference too. A removed host atom goes to a reservoir at either of two limits. Each is where the host meets that pure element (face-centred cubic Ni; face-centred cubic Al) or, if that comes first, where the other element's vacancies cost nothing. Each method has its own limits, which are named as in r²SCAN. These are outer bounds, which ignore antisites, the host's other compounds and any that the guest would form. A relaxation volume is by how much the defect would swell a free crystal, and directions are on the conventional cell's three axes.", "known_errors": "Against measurements, the main method's activation energies with equilibrium vacancies, taken at a pure element's chemical potential or midway between the two and not at these records' narrower limits, were 51% off on average (2.25 eV, and at worst 101% too high, for Mo in MoSi₂) for 10 cases in TiC, ZrC, NbC, NiAl, MoSi₂, TiSi₂, CoSi₂ and TiN, and 9 were too high. That misses our mark for the values. The other functionals erred alike. The cell's size and the search's limits explain a part. The rest, which wasn't tested, is probably that real samples are off stoichiometry, and diffuse by clusters of defects or along boundaries. So diffusion in a real film may be many decades faster. The barrier wasn't checked apart from the other terms. In tests, a final mesh 1.6 times as dense moved 9 barriers by 0.01 eV on average (0.4% of their size, and 0.03 eV at most), and 21 vacancies' formation energies by 0.03 eV on average (1.4% of their size, and 0.13 eV at most). Cells of twice the size moved 14 barriers by 0.09 eV on average (3.0% of their size, and 0.39 eV at most), and 12 vacancies' formation energies by 0.07 eV on average (2.3% of their size, and 0.29 eV at most). VASP in our DFT code's place moved 7 barriers by 0.01 eV on average (0.3% of their size, and 0.02 eV at most), and 4 vacancies' formation energies by 0.01 eV on average (0.3% of their size, and 0.02 eV at most). The search can miss a lower path or form. Of 53 routes that a test searched again, twice as hard and with other potentials, 4 ended with a saddle or a resting form over 0.1 eV lower, and 2 with one that much higher, by up to 23% of the barrier. Binding energies are less sure in proportion. The denser mesh moved 7 of them by 0.03 eV on average (9% of their size, and 0.06 eV at most), and the larger cells moved 10 by 0.04 eV (10%, and 0.14 eV at most).", "doubts": ["Some of these results are doubtful; see the notes after them."], "host": {"name": "NiAl", "structure": "CsCl type", "space_group": "Pm-3m (221)", "r²SCAN lattice constants, Å": [2.864, 2.864, 2.864], "r²SCAN bulk modulus, GPa": 176, "supercell": "108 sites, at least 12.15 Å from their images", "formation energy, eV per atom": {"r²SCAN": -0.67, "PBEsol": -0.67, "RPBE": -0.64, "optB86b-vdW": -0.66}, "r²SCAN mean Bader charges, e": {"Ni": -1.94, "Al": 1.94}, "r²SCAN chemical potentials, in eV from the pure elements'": {"Ni-rich": {"Ni": 0.0, "Al": -1.34}, "Al-rich (where Ni vacancies cost nothing)": {"Ni": -1.06, "Al": -0.29}}}, "values": {"migration barrier, eV": {"r²SCAN": 2.18, "PBEsol": 2.06, "RPBE": 1.83, "optB86b-vdW": 1.94}, "vacancy's formation energy, eV": {"against pure Ni": {"r²SCAN": 1.06, "PBEsol": 1.12, "RPBE": 1.04, "optB86b-vdW": 1.06}, "Ni-rich": {"r²SCAN": 1.06, "PBEsol": 1.12, "RPBE": 1.04, "optB86b-vdW": 1.06}, "Al-rich (where Ni vacancies cost nothing)": {"r²SCAN": 0.0, "PBEsol": 0.0, "RPBE": 0.0, "optB86b-vdW": 0.0}}, "activation energy with equilibrium vacancies, eV": {"Ni-rich": {"r²SCAN": 3.03, "PBEsol": 3.01, "RPBE": 2.74, "optB86b-vdW": 2.88}, "Al-rich (where Ni vacancies cost nothing)": {"r²SCAN": 2.18, "PBEsol": 2.06, "RPBE": 1.83, "optB86b-vdW": 1.94}}, "activation energy at a fixed concentration of vacancies, eV": {"PBEsol": 1.9, "RPBE": 1.7, "optB86b-vdW": 1.82}, "r²SCAN binding energy of a pair 4.96 Å apart, partly with the quicker settings, eV": 0.11, "the path's highest hop that moves the guest": {"in which": "the guest moves 2.3 Å and an atom of Al moves 2.29 Å", "its top over the lowest pair, eV": {"r²SCAN": 1.18, "PBEsol": 1.04, "RPBE": 0.92, "optB86b-vdW": 0.95}}, "directions": "That barrier is for travel in all three dimensions."}, "rates": {"about": "Each is log₁₀ of a rate in s⁻¹, as ν exp(−E/kT) with that functional's energy. ν is 4.7 THz, the frequency in a sine-shaped well of the limiting hop's r²SCAN height, length and mass. That leaves out the entropy and the number of equivalent hops, which can add two or more decades, and an error of 0.1 eV is 0.75 decades at 400 °C.", "one pair's passages over the highest saddle": {"100 °C": {"r²SCAN": -16.8, "PBEsol": -15.1, "RPBE": -12.1, "optB86b-vdW": -13.5}, "400 °C": {"r²SCAN": -3.6, "PBEsol": -2.7, "RPBE": -1.1, "optB86b-vdW": -1.9}, "800 °C": {"r²SCAN": 2.4, "PBEsol": 3.0, "RPBE": 4.1, "optB86b-vdW": 3.6}}}, "the lowest form, in r²SCAN": {"form": "The guest is on a site of Al, 0.3 Å from its centre. Empty or shared site: Ni (2.2 Å from the guest). An atom of Al (2.6 Å from the guest) stands on a site of Ni.", "guest's nearest atoms' distances, Å": {"Ni": [2.35, 2.35, 2.35, 2.43, 2.44, 2.44], "Al": [2.64, 2.7, 2.7, 2.7]}, "guest's Bader volume, Å³": 14.9, "guest's moment, μB": 0.0, "relaxation volume, Å³": 1.6, "atoms around the guest (x y z from it, Å)": "Ni 1.22 -1.22 1.59; Ni 1.22 1.59 -1.23; Ni -1.59 -1.22 -1.23; Ni -1.53 1.53 -1.12; Ni -1.53 -1.11 1.53; Ni 1.11 1.53 1.53; Al -1.53 1.53 1.52; Al 2.69 0.15 0.15; Al -0.15 -2.69 0.14; Al -0.15 0.15 -2.69; Al -0.12 0.12 3.15; Al -3.16 0.12 0.11; Al -0.12 3.16 0.12"}, "the highest saddle, in r²SCAN": {"on a hop in which": "an atom of Ni moves 2.84 Å", "that atom's nearest atoms' distances, Å": {"Si": [2.08], "Al": [2.26, 2.31, 2.51], "Ni": [2.69]}, "guest's nearest atoms' distances, Å": {"Ni": [2.08, 2.19, 2.22, 2.33, 2.39, 2.46], "Al": [2.51, 2.58, 2.66]}, "guest's moment, μB": 0.0, "relaxation volume, Å³": 9.1, "atoms around the guest (x y z from it, Å)": "Ni -0.06 -1.60 -1.32; Ni 1.49 1.05 1.20; Ni -1.66 0.94 1.14; Ni 1.26 0.91 -1.74; Ni -1.43 0.88 -1.71; Ni 1.15 -1.90 1.06; Al -0.10 2.49 -0.30; Al -1.40 -1.90 1.03; Al -0.04 -0.37 2.64; Al 2.69 -0.54 -0.36; Al -3.00 -0.47 -0.44; Al -0.12 -0.49 -3.35"}, "path": {"about": "Energies here are r²SCAN's with the quicker settings, over form A, which is the lowest with the final ones. These hops can be repeated without end, and each round advances the guest by 2.03 Å along [0 1 1] on average.", "forms": {"A": {"energy, eV": 0.0, "form": "The guest is on a site of Al, 0.3 Å from its centre. Empty or shared site: Ni (2.2 Å from the guest). An atom of Al (2.6 Å from the guest) stands on a site of Ni."}, "B": {"energy, eV": 0.02, "form": "The guest is on a site of Al, 0.18 Å from its centre. Empty or shared site: Ni (2.3 Å from the guest). An atom of Al (2.6 Å from the guest) stands on a site of Ni."}, "C": {"energy, eV": 0.27, "form": "The guest is on a site of Al, 0.14 Å from its centre. Empty or shared site: Ni (2.5 Å from the guest). An atom of Al (2.6 Å from the guest) stands on a site of Ni."}, "D": {"energy, eV": 0.2, "form": "The guest is on a site of Ni, 0.06 Å from its centre. Empty site: Ni (4.0 Å from the guest)."}}, "hops": [{"from": "B", "to": "C", "in which": "an atom of Ni moves 2.84 Å", "top, eV": 2.19}, {"from": "C", "to": "B", "in which": "an atom of Ni moves 2.84 Å", "top, eV": 2.19}, {"from": "B", "to": "D", "in which": "the guest moves 2.3 Å and an atom of Al moves 2.29 Å", "top, eV": 1.16}, {"from": "D", "to": "B", "in which": "the guest moves 2.3 Å and an atom of Al moves 2.29 Å", "top, eV": 1.16}, {"from": "B", "to": "B", "in which": "an atom of Al moves 2.33 Å and an atom of Al moves 2.33 Å", "top, eV": 1.24}]}, "notes_on_the_results": {"doubts": ["A host atom's hop limits the path, and atoms can take wrong sites well under its top. Cycles with two host atoms on wrong sites weren't tried, so the barrier is an upper bound.", "The host's atoms are arranged otherwise in the lowest pair than round the lone vacancy. The other methods take r²SCAN's choice for each, which may itself make their binding energies differ."]}, "run_times": ["r²SCAN relaxation of the perfect supercell, in our DFT code (108 atoms): 32 s on 16 vCPUs (AMD EPYC).", "r²SCAN single points at the full cutoff, on the fine mesh with a search for lower electronic states, and on the coarse mesh, in our DFT code, 7 runs (107 to 108 atoms): 1,017 to 1,585 s each on 16 vCPUs (AMD EPYC).", "single points in PBEsol, RPBE, optB86b-vdW, in our DFT code, 4 runs (107 to 108 atoms): 82 to 736 s each on 8 vCPUs (AMD EPYC, Intel Xeon).", "relaxations of a reference crystal or molecule in each functional, in our DFT code, 8 runs (1 to 8 atoms): 4 to 18 s each on 8 vCPUs (AMD EPYC).", "a search for forms and paths with the learned potential PET-OMat-S 1.0, which only proposes structures (107 atoms): 476 s on 8 vCPUs (AMD EPYC).", "a stretch of the search for the lowest path, which is many r²SCAN relaxations and elastic bands, in our DFT code (107 atoms): 1,683 s on 16 vCPUs (Intel Xeon).", "a search for single sites' forms with the learned potential PET-OMat-S 1.0, which only proposes structures, 2 runs (107 to 108 atoms): 68 to 409 s each on 4 vCPUs (AMD EPYC).", "r²SCAN relaxations of one site, in our DFT code, 2 runs (107 to 108 atoms): 25 to 46 s each on 8 vCPUs (AMD EPYC)."]}